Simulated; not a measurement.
{"formula": "CoPd2Al2", "space_group": "Cmmm", "property": "orbital make-up of the electronic states", "method": {"name": "r²SCAN, with Löwdin's projections of the states", "program": "our DFT code", "known_error": "In our tests on 61 crystals, our DFT code and VASP agreed within 0.05 eV on a centre and 1 point on a share nine times in ten, but another choice of orbitals often changes a share by 10 to 60% of itself, and typically moves a centre by 0.1 eV, or by 0.3 for an early metal's d and 0.7 for a metal's p."}, "notes": ["Our DFT code projects the states on free atoms' orbitals, made orthogonal by Löwdin's method, and our own script averages over energy, so counts and shares are approximate.", "A shell's centre is the mean energy of the middle 80% of its filled states, over all its element's atoms, and its marks are the means around their 10% and 90% points. Its count includes its share of the bonds, so a formally empty shell has one too.", "Energies are from the Fermi level, and states are counted down to −12 eV, or −17 for Al 3p. A shell may have gaps between its marks, so its centre is a mean and needn't be a level. Weight in a distant band can pull a mark far out, and the centre too.", "Densities of states are of both spins, and are converged to about 5%, except beside narrow peaks and in dips. Those at the Fermi level are averaged over about 0.1 eV, so beside a steep edge they take in its tail.", "The rest of the states lies in shells that aren't named, such as most elements' outer s, or in no orbital, as between the atoms. Most metals' empty p shells aren't projected on, so their neighbours' counts and shares take in part of that weight.", "The remaining notes are on the crystal's structure and ground state.", "r²SCAN puts the magnetic metals Cr, Fe and Co too low in energy beside many of their compounds, so one that has been made can seem unstable, most of all where that element is among its competing phases.", "r²SCAN can give a metal moments that are too large, or that the real one lacks, and can choose the wrong order."], "values": {"filled_shells": {"Co 3d": {"electrons_per_atom": 8.1, "centre_eV": -2.0, "lower_mark_eV": -3.9, "upper_mark_eV": -1.0}, "Pd 4d": {"electrons_per_atom": 9.4, "centre_eV": -3.24, "lower_mark_eV": -5.0, "upper_mark_eV": -1.5}, "Al 3p": {"electrons_per_atom": 2.2, "centre_eV": -4.31, "lower_mark_eV": -7.9, "upper_mark_eV": -1.1}}, "states_at_the_fermi_level_per_eV_per_atom": 0.26, "mean_states_per_eV_per_atom_in_ranges_from_the_fermi_level": {"−1.5 to 0 eV": 0.73, "−0.3 to 0 eV": 0.29, "0 to 0.3 eV": 0.24, "0 to 1.5 eV": 0.34}, "shares_at_the_fermi_level_percent": {"Pd 4d": 30, "Al 3p": 27, "Co 3d": 27, "the rest": 16}, "states_at_the_fermi_level_per_eV_per_atom_of_its_element": {"Co 3d": 0.34, "Pd 4d": 0.19, "Al 3p": 0.17}}, "structure": {"cell": {"a": 2.888, "b": 16.483, "c": 2.853}, "sites": [["Co", "2a", 0, 0, 0], ["Pd", "4i", 0, 0.178, 0], ["Al", "4j", 0, 0.4145, 0.5]], "relaxed_in": "r²SCAN", "starting_structure": "a calculated one from the Alexandria database"}, "ground_state": {"method": "r²SCAN", "program": "our DFT code", "energy_above_hull_meV_per_atom": 115, "magnetic_order": "antiferromagnetic"}, "notes_on_the_results": {"notes": ["Within 1.5 eV of the Fermi level the density of states, per eV and atom and averaged over about 0.1 eV, is highest (1.46) at −1.35 eV. Within 1.5 eV of the Fermi level it is lowest (0.23) at +0.15 eV."]}, "run_times": {"this_property": ["Our DFT code, r²SCAN single point with density of states, 2 runs (10 atoms, 23×23×23 k-mesh for the density of states, spin-polarised): 5.8 min (12×12×12 k-mesh) and 11 min (19×19×19 k-mesh) on 16 vCPUs (Intel Xeon)."]}}